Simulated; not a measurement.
{"property": "XPS core-level shifts at a defect", "host": "bulk 2H-WS₂", "formula": "WS2", "space_group": "P6_3/mmc", "defect": "a vacancy of S next to a vacancy of W", "symbol": "v_S–v_W(-2)", "charge": -2, "series": ["Core-level shifts of the host's atoms around native defects in bulk 2H-WS₂"], "method": "Every value is calculated by DFT, and not measured, in the plane-wave PAW program VASP 6.6.1. The cell has 120 sites, on the measured lattice (Schutte et al., Journal of Solid State Chemistry, 1987, doi:10.1016/0022-4596(87)90057-0), with one mean-value k-point, a cutoff of 320 eV and the PAW files S_GW and W_sv. The start is the lowest state of this charge in an earlier search of many sites, shapes and spins, in r²SCAN and HSE06. Its relaxation is in the meta-GGA r²SCAN, as a closed shell. That state's bonds, charges and core levels are used to choose at most three atoms, within 5.5 Å of the defect. On that structure, r²SCAN, the screened hybrid HSE06 and the GGA PBEsol give each one's binding energy as the difference of two total energies (ΔSCF), without and with a whole core hole. Its electron leaves the cell, the valence electrons relax, and the atoms and the other core electrons are held. The hole has no spin, and there is no spin–orbit coupling. Such an energy holds a constant of the PAW file, so only its shift is given, from a reference in the same supercell. Our own code aligns each cell with the perfect one by its far atoms' core levels, and takes out the potential of a charged defect's images, as Kumagai and Oba's point charges (Phys. Rev. B 89, 195205) in the crystal's calculated static permittivity. Bader charges are from critic2, with the smooth valence density summed in the whole density's basins, so they can differ from all-electron ones. The warm-ups start from neutral atoms' density, which in a charged cell draws a harmless warning from VASP's mixer (BRMIX).", "definitions": "A positive shift is to a higher binding energy. It's that between two peaks of one sample, with one Fermi level, in the limit of few defects. A defect that moves the Fermi level also moves all the peaks together, which isn't counted. A charged defect's own potential is counted, with no screening by free carriers or by a nearby defect of the other sign. The initial-state part is from the Kohn–Sham core level in the ground state, and the screening part is the rest, which is negative where the electrons screen the hole better than at the reference. The final state is the one that an SCF with a closed shell reached, and there are no satellites, widths or intensities. Few atoms lie beside a dilute defect, so a shift doesn't show that its peak could be seen. A small v is a vacancy.", "lab_check": "This method missed its lab check, whose mark was a mean miss of 25%. On 36 shifts of a host's atom with one or two known bonds changed, r²SCAN's mean miss was 0.63 eV, or 56% of the measured shifts' mean size (59% in HSE06 and 52% in PBEsol). Of the 34 that were measured at 0.3 eV or more, it gave 33 the right sign and 1 almost no shift, but it gave the smaller shift of Si–H in silicon the wrong sign. All are lines of O, C, Si, Ge or As, so no metal's line was checked, and none was measured at a lone defect in a bulk crystal. They are of the same bond at a surface, at an interface or in a film, where its strain, screening and charge differ. Our shift was too large in 13 of the 14 where our defect was charged (mostly O–H), and too small in 15 of the 22 where it was neutral. On 6 shifts between two forms of a guest, mostly in heavily doped or implanted samples, r²SCAN's mean miss was 2.55 eV (89%), with every sign right. Most of that miss is from two shifts in SiO₂ between forms of opposite charge, which it made about 2.5 times too large.", "known_error": "In our tests in r²SCAN, a cell about twice as large moved 35 shifts at 16 charged defects by a mean 0.02 eV (1.5% of their mean size) and at most 0.08, and 12 shifts at 6 neutral ones by a mean 0.04 eV (6%) and at most 0.15, at a deep defect in silicon. A cutoff of 600 eV with harder PAW files for the light elements moved 20 shifts by a mean 0.01 eV (0.7%). Like atoms' core levels in the perfect cells differ by up to 0.04 eV, and mostly by under 0.01, so a shift of under 0.1 eV means little. Searching 61 defects again, with three times the random moves, found a lower state at 7 of their 183 stable charges (4%).", "notes": ["In the search for starts, another spin was too close to this closed shell to tell which is lower.", "In our tests on a few gas molecules, the frozen core of this PAW file for S made S 2p shifts about 6% larger than all-electron ΔSCF's in PySCF."], "lines": [{"line": "S 2p", "atom": "S3", "which": "the S whose bonds the defect changes most, or one of several such, which is on or near a site of its own, 2.4 Å from the nearest part of the defect", "neighbours_in_r²SCAN": "2 W at 2.34 to 2.38 Å", "Bader_charge_in_r²SCAN_e": -0.66, "against": "the line of S in the perfect crystal", "shift_eV": {"r²SCAN": -2.08, "HSE06": -2.16, "PBEsol": -2.01}, "agreement_between_methods": "The three methods agree on the sign. They span 0.15 eV, or 7% of their mean size.", "parts_in_r²SCAN_eV": {"initial_state": -1.85, "screening": -0.23}, "alignment_and_images_included_in_r²SCAN_eV": -0.78, "reference_sites_in_r²SCAN": [{"neighbours": "3 W at 2.40 Å", "Bader_charge_e": -0.68}]}, {"line": "W 4f", "atom": "W4", "which": "the W whose bonds the defect changes most, or one of several such, which is on or near a site of its own, 2.4 Å from the nearest part of the defect", "neighbours_in_r²SCAN": "5 S at 2.27 to 2.40 Å", "Bader_charge_in_r²SCAN_e": 1.23, "against": "the line of W in the perfect crystal", "shift_eV": {"r²SCAN": -1.26, "HSE06": -1.3, "PBEsol": -1.19}, "agreement_between_methods": "The three methods agree on the sign. They span 0.11 eV, or 9% of their mean size.", "parts_in_r²SCAN_eV": {"initial_state": -1.14, "screening": -0.12}, "alignment_and_images_included_in_r²SCAN_eV": -0.78, "reference_sites_in_r²SCAN": [{"neighbours": "6 S at 2.40 Å", "Bader_charge_e": 1.36}]}], "structure_in_r²SCAN": {"shape": "A 3-fold site of S is empty. A 6-fold site of W is empty. The two empty sites are 2.40 Å apart.", "largest_force_eV_per_Å": 0.03, "triplet_above_the_closed_shell_at_this_structure_and_k_point_eV": 0.27, "nearest_and_most_shifted_atoms": {"columns": "atom, x, y and z (Å from the defect's middle), Bader charge (e), and initial-state shift (eV; S 2p and W 4f) from its own site in the perfect crystal, or for one of the defect's own atoms from its reference", "rows": ["S1 0.006 -0.517 1.868 -0.63 -1.00", "S2 1.601 1.781 -0.711 -0.67 -1.85", "S3 -1.599 1.800 -0.715 -0.66 -1.85", "W4 -1.546 -1.802 0.819 +1.23 -1.14", "W5 1.557 -1.802 0.816 +1.25 -1.14", "S6 -1.668 1.881 2.375 -0.64 -1.77", "S7 1.682 1.867 2.377 -0.63 -1.77", "S8 -3.077 -0.894 -0.780 -0.73 -0.77", "S9 -1.539 -3.585 -0.789 -0.72 -0.79", "S10 1.539 -3.585 -0.789 -0.72 -0.79", "S11 3.101 -0.915 -0.781 -0.73 -0.78", "W12 1.691 3.569 0.793 +1.47 -0.67", "W13 -1.686 3.585 0.795 +1.47 -0.66", "W14 -3.190 0.901 0.803 +1.41 -0.98", "W15 3.201 0.884 0.803 +1.41 -0.98", "S16 -0.002 0.906 -3.805 -0.67 -0.40"]}, "primitive_cell_Å": ["3.1530 0.0000 0.0000", "-1.5765 2.7306 0.0000", "0.0000 0.0000 12.3230"], "supercell_matrix": [[0, -4, 0], [1, 0, 1], [-5, -3, 0]], "nearest_image_Å": 12.6}, "run_times": ["r²SCAN relaxation in VASP, with core levels and a triplet's single point (118 atoms): 987 s on 16 vCPUs (AMD EPYC).", "r²SCAN relaxation of the perfect cell in VASP, with core levels (120 atoms): 368 s on 16 vCPUs (AMD EPYC).", "r²SCAN single point in VASP, and its Bader charges in critic2, 2 runs (118 to 120 atoms): 146 to 216 s each on 16 vCPUs (AMD EPYC).", "r²SCAN single points without a core hole and with each, in VASP, from a semilocal warm-up, 3 runs (118 to 120 atoms): 343 to 639 s each on 16 vCPUs (AMD EPYC, Intel Xeon).", "HSE06 single point without a core hole, in VASP, from a semilocal warm-up, 2 runs (118 to 120 atoms): 841 to 914 s each on 16 vCPUs (AMD EPYC, Intel Xeon).", "HSE06 single point with a core hole, in VASP, from a semilocal warm-up, 4 runs (118 to 120 atoms): 912 to 995 s each on 16 vCPUs (AMD EPYC, Intel Xeon).", "PBEsol single points without a core hole and with each, in VASP, from a semilocal warm-up, 3 runs (118 to 120 atoms): 160 to 384 s each on 16 vCPUs (AMD EPYC, Intel Xeon).", "PBEsol single point without a core hole, in VASP, from a semilocal warm-up (120 atoms): 90 s on 16 vCPUs (Intel Xeon)."]}